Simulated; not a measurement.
{"formula": "AcCuCl4", "space_group": "I4_1/a", "property": "spin–orbit splittings at the band edges", "method": {"name": "r²SCAN with spin–orbit coupling", "program": "dft", "known_error": "In our tests on 11 semiconductors with no atom heavier than tellurium, r²SCAN's split-off energies were typically 5% under the measured ones (in Carrier and Wei, arXiv:cond-mat/0403409), while its gaps are usually too narrow, and its spin splittings have had only one test against measurement (Sakano et al., arXiv:1205.3005)."}, "notes": ["The bands, and so the gap, were made self-consistent with spin–orbit coupling, with no atom moved.", "The crystal has an inversion, which with time reversal keeps every level twofold, so no band's spins are split.", "Coordinates of k are in the reciprocal axes of the conventional cell.", "The remaining notes are on the crystal's structure and ground state.", "r²SCAN binds monovalent Cu in halides too weakly against divalent Cu and the metal, by 0.3 to 0.5 eV for each Cu atom in our tests against measurement. So it makes the real CuCl, CuBr and CuI unstable, and halides with less Cu too stable.", "r²SCAN+rVV10 puts Cu's and Ag's filled d levels too high, so such a compound's gap is typically 1 to 2 eV too narrow, and can close."], "values": {"r²SCAN_gap_without_the_coupling_eV": 3.08, "r²SCAN_gap_with_the_coupling_eV": 3.07, "valence_top_at": "Γ", "conduction_bottom_at": "near k = (0.56, 0.19, 0)", "valence_spin_splitting_meV": 0, "valence_spin_splitting_coefficient_α_eV_Å": 0, "conduction_spin_splitting_meV": 0, "conduction_spin_splitting_coefficient_α_eV_Å": 0}, "structure": {"origin_choice": 2, "cell": {"a": 6.553, "c": 14.098}, "sites": [["Cu", "4a", 0, 0.25, 0.125], ["Ac", "4b", 0, 0.25, 0.625], ["Cl", "16f", 0.1561, 0.0145, 0.7939]], "relaxed_in": "r²SCAN+rVV10", "starting_structure": "a calculated one from the Alexandria database"}, "ground_state": {"method": "r²SCAN+rVV10", "program": "dft", "energy_above_hull_meV_per_atom": 52, "magnetic_order": "none"}, "notes_on_the_results": {"notes": ["Without the coupling, neither edge is a threefold level that lies clear of the other bands, so no split-off energy is given.", "The remaining notes are on the crystal's structure and ground state.", "The crystal's relaxation began in space group C2/c with 12 atoms in the primitive cell, and ended within 0.03 Å of the higher symmetry of space group I4_1/a."]}, "run_times": {"this_property": ["r²SCAN single point, 2 runs (12 atoms): 16 s (32 k-points) and 50 s (128 k-points) on 4 vCPUs (Intel Xeon).", "r²SCAN single point with band energies (12 atoms, 32 k-points, bands at 91 k-points): 24 s on 16 vCPUs (Intel Xeon).", "r²SCAN single point with band energies (12 atoms, 32 k-points, bands at 29 k-points): 31 s on 4 vCPUs (Intel Xeon).", "r²SCAN+SOC single point with band energies (12 atoms, 32 k-points, with a search for the band edges over many further k-points): 9.8 min on 16 vCPUs (Intel Xeon).", "Together these used 2.8 vCPU-hours."]}}